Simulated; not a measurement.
{"formula": "NaIn2F7", "space_group": "Cmmm", "property": "electric field gradients and quadrupole couplings", "method": {"name": "r²SCAN", "program": "dft", "known_error": "In our tests on 74 crystals, 83 quadrupole couplings of various elements lay typically 10% from the measured ones, and within 25% four times in five, though small ones can be far off."}, "notes": ["The gradients are for atoms at rest. Vzz is the tensor's principal value of largest size. A coupling is the size of eQVzz/h, for the isotope's tabulated quadrupole moment Q (Stone, IAEA, INDC(NDS)-0833, 2021). A site's number counts its element's sites in the structure's order.", "Spin–orbit coupling is left out, which can move the gradients at and beside In. In our tests it moved some heavy elements' by next to nothing, and Bi's in Bi₂Se₃ by over half.", "The remaining notes are on the crystal's structure and ground state.", "The gap of a halide in r²SCAN is typically 25 to 35% too narrow, by our tests."], "caution": "Some of these results are doubtful; see the notes after them.", "values": {"sites": {"Na": {"Vzz_1e21_V_per_m2": -0.52, "asymmetry": 0.38, "isotope": "23Na", "quadrupole_coupling_size_MHz": 1.31, "highest_NQR_line_MHz": 0.673}, "In": {"Vzz_1e21_V_per_m2": -2.2, "asymmetry": 0.96, "Vzz_axis": "along b (towards a neighbouring F)", "isotope": "115In", "quadrupole_coupling_size_MHz": 41.1, "highest_NQR_line_MHz": 6.31}, "F1": {"Vzz_1e21_V_per_m2": 13.8, "asymmetry": 0.39}, "F2": {"Vzz_1e21_V_per_m2": 12.3, "asymmetry": 0.1}, "F3": {"Vzz_1e21_V_per_m2": 5.13, "asymmetry": 0.59}}}, "structure": {"cell": {"a": 6.686, "b": 10.628, "c": 4.113}, "sites": [["Na", "2a", 0, 0, 0], ["In", "4j", 0, 0.3044, 0.5], ["F", "2c", 0.5, 0, 0.5], ["F", "4i", 0, 0.2868, 0], ["F", "8q", 0.1886, 0.1394, 0.5]], "relaxed_in": "r²SCAN", "starting_structure": "a calculated one from the Alexandria database"}, "ground_state": {"method": "r²SCAN", "program": "dft", "energy_above_hull_meV_per_atom": 51, "magnetic_order": "none"}, "notes_on_the_results": {"notes": ["By Löwdin's projections, In's p orbital along the axis of Vzz holds 0.33 electrons, and the two across it 0.32 each on average. These counts move charge from anions to cations, so they compare only between sites with like neighbours, and to about 0.03 electron. In our tests an imbalance of under 0.2 electron followed the gradient poorly.", "Where the asymmetry is near 1, Vzz's sign and axis say little."]}, "run_times": {"this_property": ["r²SCAN single point with electric field gradients (10 atoms, 288 k-points): 21 s on 4 vCPUs (Intel Xeon).", "r²SCAN single point (10 atoms, 288 k-points): 20 s on 4 vCPUs (Intel Xeon).", "Together these used 2.7 vCPU-minutes."]}}